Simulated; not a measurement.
{"formula": "Ba6As3Se", "space_group": "P2_1/c", "property": "relaxed structure and formation energy", "method": {"name": "r²SCAN+rVV10", "program": "dft", "known_error": "On compounds with a large volume per atom in our tests, it missed measured formation enthalpies by 0.06 eV per atom and volumes by 1.7% on average. Its competing phases and elements may have used any of our builds. Put on one zero, their energies agreed within 0.13 meV per atom in nine of ten, but about one magnetic run in fifty ended in another state."}, "notes": ["A learned potential took the relaxation's first steps, and DFT finished it. No distortion of lower symmetry was looked for, except any that an order of spins or orbitals brings, so the crystal may be unstable against one.", "The hull is built from a list of measured and predicted phases of these elements, in the same method. Most of those were relaxed by a learned potential and then loosely by DFT, which in a few left the potential's cell as it was.", "The states at the Fermi level are averaged over about 0.1 eV.", "A label such as Ba1 counts that element's sites, in the structure's order.", "The formation energy is relative to bcc Ba, grey As and trigonal Se.", "Our list of phases has no other structure of this formula, so none was compared."], "caution": "Some of these results are doubtful; see the notes after them.", "values": {"formation_energy_eV_per_atom": -1.404, "energy_above_hull_meV_per_atom": 106, "cohesive_energy_eV_per_atom": 3.93, "band_gap_eV": 0.0, "states_at_fermi_level_per_eV_per_atom": 0.33, "unenhanced_sommerfeld_coefficient_mJ_per_K2_per_mol_of_atoms": 0.77, "density_g_per_cm3": 4.65, "volume_Å3_per_atom": 40.3, "magnetic_order": "ferromagnetic", "kind_of_order_is_decided_in_this_method": false, "net_moment_μB_per_formula_unit": 0.93, "dimensions_of_bonding": 3, "is_polar": false, "nearest_neighbours_Å": {"Ba–As": 3.15, "Ba–Se": 3.17}, "neighbours": {"Ba1": "3 As (1 at 3.21, 1 at 3.35 and 1 at 3.38 Å) and 1 Se at 3.28 Å [BaAs₃Se, with angles of 87 to 145°]", "Ba2": "1 Se at 3.17 Å and 3 As (1 at 3.21, 1 at 3.36 and 1 at 3.45 Å) [BaSeAs₃, with angles of 87 to 135°]", "Ba3": "3 As (1 at 3.15, 1 at 3.33 and 1 at 3.46 Å) and 1 Se at 3.24 Å [BaAs₃Se, with angles of 88 to 134°]", "As1": "6 Ba (2 at 3.15 and 4 at 3.21 Å)", "As2": "6 Ba at 3.33 to 3.46 Å", "Se": "6 Ba (2 at 3.17, 2 at 3.24 and 2 at 3.28 Å)"}, "shortest_distances_of_other_pairs_Å": {"Ba–Ba": 3.94}, "lowest_mixture_of_other_formulas": [{"formula": "Ba5As3", "space_group": "P6_3/mcm", "share_of_atoms": 0.8, "formation_energy_eV_per_atom": -1.288, "structure_is_from": "the Materials Project"}, {"formula": "BaSe", "space_group": "Fm-3m", "share_of_atoms": 0.2, "formation_energy_eV_per_atom": -2.395, "structure_is_from": "the Materials Project"}], "energy_above_that_mixture_meV_per_atom": 106}, "structure": {"cell": {"a": 7.858, "b": 8.751, "c": 14.003, "beta": 123.16}, "sites": [["Ba", "4e", 0.0884, 0.0664, 0.2484], ["Ba", "4e", 0.2607, 0.6903, 0.0829], ["Ba", "4e", 0.4015, 0.1833, 0.081], ["As", "2a", 0, 0, 0], ["As", "4e", 0.3003, 0.0995, 0.7511], ["Se", "2d", 0.5, 0, 0.5]], "relaxed_in": "r²SCAN+rVV10", "before_relaxation": {"source": "a calculated one from the Alexandria database", "space_group": "P2_1/c", "cell": {"a": 7.931, "b": 8.788, "c": 14.358, "beta": 123}, "sites": [["Ba", "4e", 0.0888, 0.0651, 0.2471], ["Ba", "4e", 0.2638, 0.6913, 0.0836], ["Ba", "4e", 0.4016, 0.1852, 0.0838], ["As", "2a", 0, 0, 0], ["As", "4e", 0.2995, 0.0979, 0.7498], ["Se", "2d", 0.5, 0, 0.5]]}}, "notes_on_the_results": {"notes": ["Through its 3 As and 1 Se, Ba1 shares edges with 2 Ba, and corners with 16 Ba (Ba–As/Se–Ba 86 to 180°). Through their 3 As and 1 Se, Ba2 and Ba3 each share edges with 4 Ba, and corners with 12 Ba (Ba–As/Se–Ba 87 to 180°).", "The magnetic order is undecided, since a rougher run with opposed spins, which are slight within the atomic spheres, ended near or below parallel spins and wasn't followed up. DFT often gives a metal weak moments that the real one lacks, so this one's may not be real."]}, "run_times": {"relaxation_and_ground_state": ["The learned potential PET-MAD, first guess at the structure, which DFT may not use (20 atoms): 13 s on 4 vCPUs (Intel Xeon).", "r²SCAN+rVV10 single point, 10 runs: from 9 s (20 atoms, 60 k-points, light settings) to 3.2 min (20 atoms, 60 k-points, spin-polarised, light settings) on 16 vCPUs, summing to 8.5 min.", "r²SCAN+rVV10 relaxation, 5 runs (20 atoms): from 32 s (60 k-points, 6 steps) to 2.5 min (120 k-points, 5 steps) on 16 vCPUs, summing to 6.9 min.", "r²SCAN+rVV10 single point with band energies, 2 runs (20 atoms, 120 k-points, spin-polarised): 90 s (bands at 10 k-points) and 3.3 min (bands at 100 k-points) on 16 vCPUs (Intel Xeon).", "Together these used 5.4 vCPU-hours."]}}